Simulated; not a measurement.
{"formula": "FeRh3", "space_group": "I4/mmm", "property": "magnetocrystalline anisotropy and orbital moments", "method": {"name": "r²SCAN with spin–orbit coupling, in the projected form, by second variation, summed by tetrahedra", "program": "dft", "known_error": "On 20 ferromagnetic metals in our tests, given their measured structures and orders, it had the measured easy direction for 16 and the anisotropy constant within a factor of two for 10, but another order can reverse its sign. r²SCAN has no unique form for spins that can tilt. On 60 random magnets with small cells, in the DFT code but with smearing, older PAW data and coarser k-meshes, the spin–orbit part in its multicollinear form, which we trust less, differed from the projected form's by a median of 21%, and had the other sign for 6. In the projected form, second variation came within 10% of self-consistent runs for 56 of the 58 of those that had both."}, "notes": ["The anisotropy is for 0 K, and includes the dipolar energy. We haven't tested the orbital moments against measurements.", "An element's sites are numbered as they come in the structure.", "The remaining notes are on the crystal's structure and ground state.", "r²SCAN puts the magnetic metals Cr, Fe and Co too low in energy beside many of their compounds, so one that has been made can seem unstable, most of all where that element is among its competing phases.", "r²SCAN can give a metal moments that are too large, or that the real one lacks, and can choose the wrong order."], "values": {"anisotropy_constant_MJ_per_m3": 0.39, "anisotropy_energy_meV_per_magnetic_atom": 0.13, "easy_axis": "c", "direction_is_clear_of_the_k_point_error": true, "orbital_moments_μB": {"spins along c": {"Fe": 0.056, "Rh1": 0.019, "Rh3": 0.008}, "spins along a": {"Fe": 0.058, "Rh1": 0.02, "Rh3": 0.01}}}, "structure": {"cell": {"a": 3.779, "c": 15.119}, "sites": [["Fe", "4e", 0, 0, 0.1239], ["Rh", "4c", 0, 0.5, 0], ["Rh", "4d", 0, 0.5, 0.25], ["Rh", "4e", 0, 0, 0.3744]], "relaxed_in": "r²SCAN", "starting_structure": "a calculated one from the Alexandria database"}, "ground_state": {"method": "r²SCAN", "program": "dft", "energy_above_hull_meV_per_atom": 23, "magnetic_order": "antiferromagnetic"}, "notes_on_the_results": {"notes": ["In the calculated order, spins are parallel out to 3.78 Å, and opposed in all of the Fe–Fe pairs at 4.66 Å and in none at 5.32 Å. The real crystal's pattern can be another.", "Spin–orbit coupling is added to the collinear state by second variation. In r²SCAN the spin moments within atomic spheres are Fe ±3.37, Rh1 ±0.41, Rh3 ±0.35 μB. The magnetic atoms are taken to be those of Fe.", "The easy axis is c. Spins at right angles to it, along a, cost 0.132 meV per magnetic atom more, so K = 0.392 MJ/m³, to within about 0.046 from the k-points and how they are summed.", "In meV per magnetic atom, the energy along a less that along c is made of +0.261 from spin–orbit coupling in second variation with smearing, −0.023 from removing the smearing and −0.106 from the dipolar fields between the atoms (without a sample's shape). Half the change in each element's spin–orbit energy is Fe −0.022, Rh +0.277. That splits what two elements cause together equally between them, and would add up to the first part if second order were exact.", "Orbital moments are means over a site's atoms, projected on orthogonalised (Löwdin) atomic orbitals, in second variation, and positive where parallel to the atom's spin.", "The dipolar part is summed over the spin density of the run without spin–orbit coupling. It leaves out each atom's field on itself, taking an atom to be all the points that lie nearest to it.", "In its projected form, r²SCAN sees the spin density only along the direction that is being tested, so a tilt of the spins away from that direction has no exchange field.", "The finest k-mesh has 5,400 points. The directions' energies are summed on it by tetrahedra, which have no smearing but converge more slowly with the k-mesh. The density, the spin and orbital moments and the elements' shares have a Gaussian smearing of 0.1 eV. The PAW data and the cutoff, of 561 eV, are the defaults of the DFT code."]}, "run_times": {"this_property": ["r²SCAN single point (16 atoms, 200 k-points, spin-polarised): 50 s on 8 vCPUs (Intel Xeon).", "NumPy and SciPy, dipolar sum over the spin density: 15 s on 8 vCPUs (Intel Xeon).", "r²SCAN single point with force-theorem magnetic anisotropy, continued from the converged state, 2 runs (16 atoms, 200 k-points, spin-polarised): 11 min (1,600-point k-mesh for the non-self-consistent bands) and 26 min (5,400-point k-mesh for the non-self-consistent bands) on 8 vCPUs (Intel Xeon).", "Together these used 5.1 vCPU-hours."]}}